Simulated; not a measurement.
{"formula": "K2CeYS4", "space_group": "P2/m", "property": "band gap", "method": {"name": "HSE06, without phonons or spin–orbit coupling", "program": "dft", "known_error": "We have no test on such magnets, and in our tests on 44 magnetic insulators of 3d metals HSE06 missed the measured gap by 0.7 eV on average."}, "notes": ["Coordinates of k are in the reciprocal axes of the conventional cell.", "The remaining notes are on the crystal's structure and ground state.", "r²SCAN leaves the 4f electron of trivalent Ce at the Fermi level, which can make an insulator a metal. A partly filled 4f shell has several states in r²SCAN, and a calculation can end in one that is up to 0.1 eV per atom above the lowest.", "r²SCAN+rVV10 can choose the wrong magnetic order, or give one to a crystal that really has none."], "caution": "The crystal's structure or ground state is in some doubt; see the notes after the results.", "structure": {"cell": {"a": 7.146, "b": 4.12, "c": 7.642, "beta": 108.1}, "sites": [["K", "1a", 0, 0, 0], ["K", "1e", 0.5, 0.5, 0], ["Ce", "1f", 0, 0.5, 0.5], ["Y", "1g", 0.5, 0, 0.5], ["S", "2m", 0.2454, 0, 0.7088], ["S", "2n", 0.273, 0.5, 0.2945]], "relaxed_in": "r²SCAN+rVV10", "starting_structure": "a calculated one from the Alexandria database"}, "values": {"band_gap_eV": 2.85, "gap_type": "direct", "valence_top_at": "zone-boundary point k = (0.5, 0.5, −0.5)", "conduction_bottom_at": "zone-boundary point k = (0.5, 0.5, −0.5)", "least_direct_gap_eV": 2.85}, "ground_state": {"method": "r²SCAN+rVV10", "program": "dft", "energy_above_hull_meV_per_atom": 7, "band_gap_eV": 0.69, "magnetic_order": "ferromagnetic", "kind_of_order_is_decided_in_this_method": false}, "notes_on_the_results": {"notes": ["Both edges belong to the majority spin.", "The valence bands are as high at the zone-boundary point k = (0, 0.5, 0), to within 0.01 eV.", "The remaining notes are on the crystal's structure and ground state.", "The magnetic order is undecided, since the lowest states are too close to rank with confidence."]}, "run_times": {"this_property": ["HSE06 single point with band energies (8 atoms, 45 k-points, bands at 8 k-points, spin-polarised): 3.1 min on 16 vCPUs (Intel Xeon)."]}}